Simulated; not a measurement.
{"material": "amorphous SiO₂/largely crystalline HfO₂ with an oxide layer of 75% In and 25% V", "family": "dipole layers between amorphous silica and largely crystalline hafnia", "design": {"dopant": "In", "codopant": "V", "share": 25}, "added_cations_1e14_per_cm2": {"In": 5.44, "V": 1.81}, "method": "Learned potentials made this structure. NEP89 quenched the two films, and PET-MAD relaxed them, and then, with every mass set to 25 u, melted the middle of the stack at 5000 K, held it at 3200 K for 4.5 ps, cooled it to 1400 K in 9 ps and then to 100 K, and relaxed it. r²SCAN at 500 eV (PAW, Γ point, dipole correction) then relaxed it for up to 12 steps, towards 0.12 eV/Å. Atoms tagged 0 stayed where the potentials put them, and those tagged 2 moved as one body. The undoped stacks' and crystalline oxides' values were calculated beforehand in the DFT code, with the same PAW files. A threshold shift is the vacuum step of a blank, which is the same stack with a layer of HfO₂, less this stack's.", "check_against_measurements": "This method missed its check: for six elements, differences between mean shifts were 0.32 V off, where 0.25 was allowed and predicting no change gives 0.44. That supports a large change's direction, and not its size. The other quantities are unchecked. No measured shift was compared for In. No measured shift was compared for V.", "limits": "There is no silicon channel, gate metal or fixed charge, and the layer was put at the interface by hand. The potentials have no explicit long-range electrostatics. PET-MAD's energies favour large dipoles more than r²SCAN's do, so it probably exaggerates differences between layers. The slab's free faces can set its gap. The melt's height is fixed by an assumed volume for each oxide, which the added thickness mostly repeats.", "note": "This is one small glass. Its step scatters from glass to glass by 0.6 to 1.2 V, depending on the layer, so only the mean of many is a prediction. A state's shares are as the DFT code divides it among the atoms, and another division would give other shares.", "zero_of_the_shifts": "The blank only adds HfO₂ to HfO₂, which should shift nothing, yet its vacuum step lies 0.26 ± 0.05 V from that of the stack with no layer, for an unknown cause. So the zero of these shifts is unsure by about that much, and those from the blank were mostly more negative than the measured ones. This layer's mean shift is negative from the blank and positive from the stack with no layer, so the calculation doesn't show which way it moves a threshold.", "threshold_shift_of_all_cells_V": {"mean": -0.093, "standard_error": 0.066, "cells": 123, "mean_from_the_stack_with_no_layer": 0.174}, "r2SCAN": {"vacuum_step_hafnia_less_silica_eV": -1.553, "slab_gap_eV": 2.256, "highest_filled_state_shares": {"O": 0.95, "Si": 0.0, "Hf": 0.03, "In": 0.01, "V": 0.0}, "lowest_empty_state_shares": {"O": 0.28, "Si": 0.0, "Hf": 0.03, "In": 0.01, "V": 0.67}, "threshold_shift_V": 0.125, "largest_force_left_eV_per_angstrom": 0.09, "dopants": {"In": {"effective_coordination_number": 4.91, "oxygen_bond_angstrom": 2.17, "share_of_its_oxygens_on_Si": 0.32, "share_of_its_oxygens_on_Hf": 0.64}, "V": {"effective_coordination_number": 3.75, "oxygen_bond_angstrom": 1.705, "share_of_its_oxygens_on_Si": 0.25, "share_of_its_oxygens_on_Hf": 0.38}}, "Si_O_Si_bridges": 43, "oxygens_on_one_Si": 10, "O_O_bonds": 0}, "structure_from_the_learned_potentials": {"cell_angstrom": [10.5, 10.5, 29.0], "elements": "O Si Si Si O O O Si O O O Si Si O Si O Si Si Si O Si O O Si O O O Si Si O O O O O Si O O Si O O Si O O O O Si O O Si O O O O Si O Si O O O Si Si O O Si O O O O O O O O O O O O O O O Hf O O O Hf O O O Hf O O Hf O Hf O O O O Hf O O O Hf O O Hf O O Hf Hf Hf O O O Hf O Hf O O O O O Hf Hf Hf Hf O O O Hf Hf O O Hf O O O Hf Hf Hf O Hf O O O O O O In In O O O O In In O V O O O O O In In V O", "tags": "0011110000011011100100011010011000111010011111001101010011111000110111101221211111121212122121112112222112212112212122121212211112221222112122211111111111111111111111", "positions_angstrom": [[3.377, 3.662, 5.736], [4.443, 4.417, 6.72], [7.136, 6.563, 8.926], [2.312, 0.762, 14.823], [7.458, 7.329, 12.353], [1.456, 7.651, 17.782], [4.053, 10.207, 8.185], [3.452, 9.07, 7.182], [10.32, 10.194, 5.55], [0.429, 7.787, 6.833], [9.6, 4.135, 7.048], [2.735, 10.181, 12.073], [4.559, 0.351, 9.617], [0.727, 4.237, 5.093], [2.525, 4.838, 11.634], [3.965, 1.876, 9.705], [9.325, 7.358, 15.873], [1.226, 7.245, 8.182], [0.24, 4.218, 8.166], [2.846, 4.638, 13.195], [5.361, 7.169, 6.665], [0.87, 9.965, 8.005], [9.397, 2.346, 5.059], [8.411, 8.081, 11.243], [0.729, 1.356, 9.794], [4.699, 8.564, 6.278], [8.124, 1.826, 10.38], [9.644, 3.925, 5.461], [10.428, 0.563, 8.68], [5.939, 6.418, 14.612], [9.009, 10.363, 9.093], [4.219, 6.012, 6.598], [7.773, 5.666, 7.692], [6.551, 6.678, 5.673], [1.041, 2.124, 11.189], [5.932, 3.317, 10.299], [9.957, 3.728, 9.508], [0.819, 9.331, 6.505], [0.787, 1.367, 14.799], [2.749, 7.837, 8.02], [1.814, 3.294, 5.939], [8.2, 7.512, 9.712], [1.69, 3.575, 11.044], [3.033, 10.324, 13.681], [6.105, 4.686, 12.68], [0.949, 7.662, 11.176], [6.019, 4.172, 6.328], [0.948, 5.666, 8.278], [7.771, 0.27, 10.084], [6.203, 0.24, 9.612], [9.992, 1.498, 7.427], [9.925, 7.77, 11.751], [1.41, 1.772, 5.529], [4.417, 3.443, 9.728], [2.364, 9.515, 6.054], [7.235, 5.285, 6.183], [1.799, 8.896, 11.793], [3.832, 4.642, 10.685], [0.734, 7.84, 9.592], [9.089, 3.066, 10.733], [6.594, 4.524, 11.157], [4.112, 3.984, 8.245], [5.928, 7.349, 8.193], [10.37, 1.303, 5.845], [6.444, 5.758, 10.132], [10.102, 2.472, 11.86], [1.483, 3.366, 7.537], [7.96, 9.656, 11.268], [3.949, 10.15, 10.977], [8.209, 4.255, 11.37], [1.69, 6.235, 11.442], [8.346, 4.826, 5.066], [2.14, 10.256, 16.107], [3.419, 5.369, 22.123], [10.418, 0.118, 22.12], [8.753, 9.109, 20.003], [6.918, 7.896, 21.933], [4.132, 1.944, 17.875], [3.224, 7.315, 15.376], [3.535, 7.93, 19.854], [5.128, 6.592, 20.278], [3.823, 6.842, 18.084], [4.474, 4.395, 16.348], [10.419, 3.895, 23.509], [6.0, 2.213, 15.817], [8.667, 2.601, 23.88], [10.391, 8.448, 15.401], [1.669, 1.232, 22.403], [4.856, 9.686, 16.716], [5.168, 7.854, 23.888], [3.419, 3.894, 23.506], [1.958, 1.108, 11.977], [5.17, 1.231, 22.403], [1.694, 1.918, 20.116], [1.658, 7.096, 20.22], [0.26, 4.871, 18.917], [3.417, 2.643, 21.92], [7.944, 2.553, 16.684], [9.562, 1.898, 17.92], [1.672, 5.042, 23.94], [3.419, 0.116, 22.117], [8.669, 6.487, 22.42], [1.668, 2.601, 23.874], [3.334, 2.018, 15.166], [3.034, 8.574, 16.781], [8.669, 10.298, 23.937], [10.42, 5.371, 22.127], [7.026, 7.991, 19.8], [10.418, 9.151, 23.516], [8.611, 0.154, 18.672], [3.262, 9.567, 18.739], [5.169, 2.6, 23.875], [10.411, 2.646, 21.922], [8.548, 5.321, 18.511], [5.169, 5.04, 23.938], [10.383, 7.94, 19.311], [10.41, 7.898, 21.934], [8.666, 7.855, 23.895], [9.526, 6.953, 17.53], [6.917, 2.644, 21.92], [9.072, 4.212, 16.957], [8.668, 1.234, 22.406], [6.897, 2.755, 19.827], [5.171, 6.483, 22.416], [6.92, 3.893, 23.508], [6.86, 1.402, 18.275], [10.328, 9.693, 18.172], [3.125, 4.423, 18.816], [3.498, 2.717, 19.812], [3.419, 9.15, 23.512], [6.921, 5.37, 22.125], [1.67, 10.296, 23.934], [1.767, 5.628, 17.893], [5.168, 10.296, 23.935], [1.666, 7.855, 23.887], [8.671, 5.042, 23.941], [5.163, 10.472, 18.599], [5.161, 5.313, 18.572], [6.919, 9.149, 23.514], [8.561, 1.363, 20.306], [1.669, 6.484, 22.417], [6.92, 0.116, 22.12], [3.416, 7.894, 21.932], [8.796, 6.676, 20.135], [8.488, 3.299, 14.714], [5.078, 1.375, 20.241], [8.34, 0.446, 16.275], [7.612, 5.141, 14.016], [10.345, 2.879, 19.72], [9.372, 5.992, 14.872], [5.312, 9.112, 20.085], [8.501, 3.95, 19.989], [6.829, 6.504, 18.386], [10.434, 10.368, 16.109], [3.943, 5.687, 14.485], [7.815, 7.831, 15.741], [5.978, 7.723, 13.349], [1.533, 4.786, 16.143], [4.593, 7.545, 12.554], [6.052, 9.292, 13.966], [6.803, 3.96, 18.002], [5.246, 3.938, 20.054], [6.776, 9.532, 15.917], [10.366, 4.078, 15.313], [4.468, 2.67, 16.304], [6.976, 9.395, 18.225]]}, "structure_after_r2SCAN": {"cell_angstrom": [10.5, 10.5, 29.0], "elements": "O Si Si Si O O O Si O O O Si Si O Si O Si Si Si O Si O O Si O O O Si Si O O O O O Si O O Si O O Si O O O O Si O O Si O O O O Si O Si O O O Si Si O O Si O O O O O O O O O O O O O O O Hf O O O Hf O O O Hf O O Hf O Hf O O O O Hf O O O Hf O O Hf O O Hf Hf Hf O O O Hf O Hf O O O O O Hf Hf Hf Hf O O O Hf Hf O O Hf O O O Hf Hf Hf O Hf O O O O O O In In O O O O In In O V O O O O O In In V O", "tags": "0011110000011011100100011010011000111010011111001101010011111000110111101221211111121212122121112112222112212112212122121212211112221222112122211111111111111111111111", "positions_angstrom": [[3.377, 3.662, 5.736], [4.443, 4.417, 6.72], [7.139, 6.555, 8.915], [2.511, 0.824, 14.641], [7.537, 7.116, 12.309], [1.811, 7.496, 17.54], [4.053, 10.207, 8.185], [3.452, 9.07, 7.182], [10.32, 10.194, 5.55], [0.429, 7.787, 6.833], [9.6, 4.135, 7.048], [2.786, 10.159, 11.965], [4.63, 0.324, 9.589], [0.727, 4.237, 5.093], [2.575, 4.808, 11.524], [4.06, 1.851, 9.7], [9.708, 7.173, 15.526], [1.226, 7.245, 8.182], [0.24, 4.218, 8.166], [2.684, 4.504, 13.102], [5.361, 7.169, 6.665], [0.87, 9.965, 8.005], [9.397, 2.346, 5.059], [8.452, 7.97, 11.246], [0.735, 1.314, 9.807], [4.699, 8.564, 6.278], [8.22, 1.734, 10.606], [9.644, 3.925, 5.461], [10.428, 0.563, 8.68], [5.913, 6.214, 14.525], [9.021, 10.37, 9.122], [4.219, 6.012, 6.598], [7.773, 5.666, 7.692], [6.551, 6.678, 5.673], [1.156, 2.154, 11.113], [6.065, 3.287, 10.164], [9.958, 3.653, 9.479], [0.819, 9.331, 6.505], [1.034, 1.546, 14.655], [2.749, 7.837, 8.02], [1.814, 3.294, 5.939], [8.23, 7.48, 9.693], [1.792, 3.582, 10.777], [3.118, 10.267, 13.554], [6.208, 4.555, 12.626], [0.984, 7.636, 11.137], [6.019, 4.172, 6.328], [0.948, 5.666, 8.278], [7.822, 0.217, 10.164], [6.27, 0.214, 9.638], [9.992, 1.498, 7.427], [9.974, 7.684, 11.75], [1.41, 1.772, 5.529], [4.512, 3.415, 9.697], [2.364, 9.515, 6.054], [7.235, 5.285, 6.183], [1.798, 8.911, 11.72], [3.98, 4.572, 10.738], [0.707, 7.849, 9.571], [9.168, 3.034, 10.773], [6.667, 4.476, 11.097], [4.112, 3.984, 8.245], [5.928, 7.349, 8.193], [10.37, 1.303, 5.845], [6.464, 5.736, 10.114], [10.282, 2.579, 11.884], [1.483, 3.366, 7.537], [8.003, 9.548, 11.302], [4.008, 10.081, 10.907], [8.298, 4.267, 11.322], [1.784, 6.227, 11.329], [8.346, 4.826, 5.066], [2.34, 10.328, 15.941], [3.789, 5.121, 21.729], [10.788, -0.13, 21.726], [9.029, 8.856, 19.693], [7.288, 7.648, 21.539], [4.465, 1.698, 17.524], [3.356, 7.323, 15.014], [3.884, 7.685, 19.46], [5.5, 6.356, 19.877], [4.166, 6.62, 17.688], [4.859, 4.181, 16.154], [10.789, 3.647, 23.115], [6.326, 1.956, 15.47], [9.037, 2.354, 23.486], [10.707, 8.37, 15.147], [2.039, 0.984, 22.009], [5.122, 9.5, 16.383], [5.538, 7.606, 23.494], [3.789, 3.646, 23.112], [2.093, 1.142, 11.895], [5.54, 0.983, 22.009], [2.064, 1.662, 19.728], [2.033, 6.766, 19.862], [0.632, 4.622, 18.588], [3.787, 2.395, 21.525], [8.32, 2.325, 16.243], [9.946, 1.526, 17.482], [2.042, 4.794, 23.546], [3.789, -0.132, 21.723], [9.039, 6.239, 22.026], [2.038, 2.353, 23.48], [3.638, 2.0, 14.849], [3.242, 8.54, 16.448], [9.039, 10.05, 23.543], [10.79, 5.123, 21.733], [7.348, 7.695, 19.408], [10.788, 8.903, 23.121], [8.897, -0.129, 18.344], [3.59, 9.379, 18.448], [5.539, 2.352, 23.481], [10.781, 2.399, 21.528], [8.968, 5.037, 18.085], [5.539, 4.792, 23.544], [10.71, 7.714, 19.033], [10.78, 7.65, 21.54], [9.036, 7.607, 23.501], [9.906, 6.725, 17.166], [7.287, 2.396, 21.526], [9.632, 3.871, 16.609], [9.038, 0.986, 22.011], [7.27, 2.52, 19.43], [5.541, 6.235, 22.022], [7.29, 3.646, 23.114], [7.196, 1.135, 17.929], [10.633, 9.438, 17.899], [3.459, 4.215, 18.509], [3.852, 2.497, 19.442], [3.789, 8.902, 23.118], [7.291, 5.122, 21.731], [2.04, 10.049, 23.54], [2.127, 5.466, 17.642], [5.538, 10.048, 23.541], [2.036, 7.607, 23.493], [9.041, 4.794, 23.547], [5.508, 10.232, 18.257], [5.532, 5.084, 18.137], [7.289, 8.901, 23.12], [8.944, 1.126, 19.916], [2.039, 6.236, 22.023], [7.29, -0.132, 21.726], [3.786, 7.646, 21.538], [9.154, 6.414, 19.741], [8.688, 3.223, 14.409], [5.436, 1.149, 19.869], [8.583, 0.197, 15.864], [7.826, 5.126, 13.845], [10.717, 2.589, 19.3], [9.794, 5.797, 14.546], [5.667, 8.857, 19.712], [8.888, 3.686, 19.581], [7.212, 6.218, 17.983], [10.683, 10.301, 15.904], [3.821, 5.433, 14.521], [8.151, 7.527, 15.321], [5.929, 7.42, 13.205], [2.002, 4.71, 15.81], [4.608, 7.252, 12.316], [6.056, 9.02, 13.742], [7.26, 3.698, 17.557], [5.638, 3.702, 19.6], [7.059, 9.225, 15.552], [10.819, 3.861, 14.863], [4.842, 2.46, 16.001], [7.3, 9.094, 17.826]]}, "run_times": ["melt and quench of 2 cells with the learned potential PET-MAD, 64 runs (166 atoms): 2,128 to 5,548 s each on 4 vCPUs (AMD EPYC, Intel Xeon).", "r²SCAN relaxation, 127 runs (166 atoms): 118 to 1,987 s each on 16 vCPUs (AMD EPYC, Intel Xeon).", "HSE06 single point, 4 runs (166 atoms): 522 to 996 s each on 16 vCPUs (AMD EPYC, Intel Xeon)."]}